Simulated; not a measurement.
{"formula": "VICl", "space_group": "C2/m", "property": "effective masses", "method": {"name": "r²SCAN+U+rVV10 without spin–orbit coupling or phonons, as the bare bands' conductivity masses, averaged over each edge's carriers at 300 K", "program": "The DFT code and BoltzTraP2 26.3.1"}, "notes": ["The layers lie in the bc plane.", "A carrier's mass is the harmonic mean over directions.", "The distance to the next band is the least at one k-point, among the states within 0.1 eV of the edge.", "The masses are averaged over magnetic domains.", "The moments are held in their order, which a real crystal may have lost at 300 K. Another order, even of nearly the same energy, can halve or double a heavy mass.", "The magnetic cell is 4 times as large as the crystal's primitive cell. That folds the bands, so the next band can be the same one, brought from another wavevector.", "These masses can depend strongly on the U, and with the same U two codes differed by a quarter in one of our tests. Real carriers in such a crystal may hop as small polarons, which are left out.", "The remaining notes are on the crystal's structure and ground state.", "In our tests on five chlorides and bromides, the gap in r²SCAN with a U was up to 1.5 eV too narrow.", "r²SCAN+U+rVV10 can choose the wrong magnetic order, or give one to a crystal that really has none."], "caution": "Some of these results are doubtful; see the notes after them.", "structure": {"cell": {"a": 13.499, "b": 3.846, "c": 6.546, "beta": 88.86}, "sites": [["V", "2a", 0, 0, 0], ["V", "2d", 0, 0.5, 0.5], ["I", "4i", 0.1324, 0, 0.6576], ["Cl", "4i", 0.408, 0, 0.8365]], "relaxed_in": "r²SCAN+U+rVV10 (U = 1 eV on V)", "starting_structure": "a calculated one from the Alexandria database"}, "values": {"electron_mass_mₑ": 2.7, "electron_masses_by_direction_mₑ": {"along b": 1.4, "at 18° from the normal to the ab plane": 5.3, "at 18° from a": 5.6}, "electron_mass_within_layers_mₑ": 2.2, "electron_density_of_states_mass_mₑ": 2.9, "effective_density_of_conduction_states_at_300_K_per_cm3": 1.3e+20, "distance_to_the_next_conduction_band_of_its_spin_eV": 0.01, "hole_mass_mₑ": 11, "hole_masses_by_direction_mₑ": {"along b": 6.0, "at 2° from the normal to the bc plane": 13, "at 2° from c": 30}, "hole_mass_within_layers_mₑ": 10, "hole_density_of_states_mass_mₑ": 10, "effective_density_of_valence_states_at_300_K_per_cm3": 7.9e+20, "distance_to_the_next_valence_band_of_its_spin_eV": 0.0}, "ground_state": {"method": "r²SCAN+U+rVV10", "program": "dft", "energy_above_hull_meV_per_atom": 33, "magnetic_order": "antiferromagnetic"}, "notes_on_the_results": {"notes": ["The remaining notes are on the crystal's structure and ground state.", "In its magnetic order, a distortion shifts atoms by up to 0.04 Å, which is averaged out in the structure that is given."], "on_the_method": {"known_error": "We have no test on magnets or on bands as narrow as its holes', whose masses depend strongly on the functional and the U, and whose real carriers often hop as small polarons."}}, "run_times": {"this_property": ["r²SCAN+U+rVV10 single point with band energies, 5 runs (24 atoms, 72 k-points, spin-polarised): from 2.0 min (bands at 42 k-points) to 6.8 min (bands at 320 k-points) on 16 vCPUs (Intel Xeon), summing to 20 min.", "BoltzTraP2, band interpolation and Boltzmann transport (24 atoms, 36 bands, 451 irreducible k-points): 12 s on 4 vCPUs (AMD EPYC).", "Together these used 5.4 vCPU-hours."]}}